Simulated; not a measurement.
{"formula": "YMgAl", "space_group": "P-62m", "property": "surface energy and work function", "of": {"face": "(1 0 -1 0)", "terminations": ["YMgAl, with Mg at 1.54 Å beneath it as cut", "Mg, with Al at 0.59 Å beneath it as cut"]}, "method": {"name": "r²SCAN on a slab", "program": "dft", "known_error": "In our r²SCAN tests, work functions were 0.2 eV too low on average and up to 0.7 (37 faces of 16 crystals), and five elements' mean surface energies within 21% of measurement; compounds' are untested."}, "notes": ["The surface stress is rough: in our test on one face of a metal, it went from 0.8 to 1.9 N/m with the mesh and the thickness.", "The cut breaks 11.9 Y–Mg (3.58 Å), 9.0 Mg–Al (2.86 to 2.88 Å), 9.0 Y–Al (3.15 to 3.19 Å), 6.0 Mg–Mg (3.07 Å) and 6.0 Y–Y (3.78 Å) bonds per nm², for the two new faces together.", "The slab's two sides differ, so its energy and stress are their means, and any pair of numbers is in the order of the terminations.", "The slab is bare and stoichiometric. A learned potential (PET-OMat) chose its cut and starting positions, from which r²SCAN relaxed it, with its middle held. A reconstruction may have been missed, and no other thickness was tried."], "caution": "The crystal's structure or ground state is in some doubt; see the notes after the results.", "structure": {"cell": {"a": 7.361, "c": 4.551}, "sites": [["Y", "3f", 0.4332, 0, 0], ["Mg", "3g", 0.7591, 0, 0.5], ["Al", "1a", 0, 0, 0], ["Al", "2d", "1/3", "2/3", 0.5]], "relaxed_in": "r²SCAN", "starting_structure": "a calculated one from the Materials Project", "slab": {"atoms": 18, "thickness_A": 12.7, "surface_cell": {"a": 4.55, "b": 7.36, "gamma": 90.0}}}, "values": {"mean_surface_energy_J_per_m2": 1.33, "work_function_eV": [3.5, 3.87], "mean_tensile_surface_stress_averaged_over_directions_N_per_m": 0.5, "outer_atoms_move_out_from_slab_middle_A": [{"Y": -0.17, "Mg": -0.14, "Al": -0.04}, {"Mg": 0.0}]}, "ground_state": {"method": "r²SCAN", "program": "dft", "energy_above_hull_meV_per_atom": 0, "magnetic_order": "none"}, "notes_on_the_results": {"notes": ["Another cut of this face gives 1.3 J/m², as the mean of its two sides.", "The remaining notes are on the crystal's structure and ground state.", "Learned potentials relaxed some other structures of this formula and put them higher, and DFT didn't calculate them, so one may still be lower."]}, "run_times": {"this_property": ["The learned potential PET-OMat, first guess at the structure, which DFT may not use (9 atoms): 11 s on 4 vCPUs (AMD EPYC).", "The learned potential PET-OMat, screening and relaxations of candidate slabs, 3 runs (at most 112 atoms): from 19 s (1 face) to 2.8 min (11 faces) on 16 vCPUs (AMD EPYC), summing to 3.7 min.", "r²SCAN relaxation in a fixed cell, 4 runs (cell with vacuum): from 21 s (27 atoms, 25 k-points, 5 steps) to 70 s (36 atoms, 25 k-points, 4 steps) on 16 vCPUs (AMD EPYC), summing to 2.5 min.", "r²SCAN single point, 4 runs (cell with vacuum): from 18 s (27 atoms, 64 k-points) to 68 s (36 atoms, 49 k-points) on 16 vCPUs (AMD EPYC), summing to 2.6 min.", "r²SCAN single point, 3 runs (9 atoms): from 22 s (960 k-points) to 72 s (1,127 k-points) on 4 vCPUs (AMD EPYC), summing to 2.7 min.", "Together these used 2.5 vCPU-hours.", "These runs were for 4 cuts of its faces together."]}}